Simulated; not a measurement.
{"formula": "CaLuIO6", "space_group": "P-31c", "property": "relaxed structure and formation energy", "method": {"name": "r²SCAN", "program": "our DFT code", "known_error": "On oxides and halides in our tests, it missed measured formation enthalpies by 0.07 eV per atom and volumes by 1% on average. Its competing phases and elements may have used any of our builds. Put on one zero, their energies agreed within 0.13 meV per atom in nine of ten, but about one magnetic run in fifty ended in another state."}, "notes": ["A learned potential took the relaxation's first steps, and DFT finished it. No distortion of lower symmetry was looked for, except any that an order of spins or orbitals brings, so the crystal may be unstable against one.", "The values with spin–orbit coupling rest on a further run, with no atom moved. All the others leave it out. In our tests on six compounds, our DFT code and VASP differed by 0.01 eV per atom on average in the coupling's effect on the formation energy.", "The hull is built from a list of measured and predicted phases of these elements, in the same method. Most of those were relaxed by a learned potential and then loosely by DFT, which in a few left the potential's cell as it was.", "Our list of phases has no other structure of this formula, so none was compared.", "The gap in r²SCAN is typically 20 to 30% too narrow, by our tests."], "values": {"formation_energy_eV_per_atom": -2.064, "energy_above_hull_meV_per_atom": 10, "cohesive_energy_eV_per_atom": 4.81, "band_gap_eV": 3.28, "gap_is_direct": false, "least_direct_gap_eV": 3.42, "density_g_per_cm3": 5.85, "volume_Å3_per_atom": 13.82, "magnetic_order": "none", "formation_energy_with_spin_orbit_eV_per_atom": -2.052, "band_gap_with_spin_orbit_eV": 3.21, "least_direct_gap_with_spin_orbit_eV": 3.38, "dimensions_of_bonding": 3, "is_polar": false, "nearest_neighbours_Å": {"I–O": 1.88, "Lu–O": 2.21, "Ca–O": 2.41}, "neighbours": {"Ca": "6 O at 2.41 Å [CaO₆ octahedron]", "Lu": "6 O at 2.21 Å [LuO₆ octahedron, angles 72 to 99°]", "I": "6 O at 1.88 Å [IO₆ octahedron]", "O": "1 I at 1.88 Å, 1 Lu at 2.21 Å and 1 Ca at 2.41 Å"}, "shortest_distances_of_other_pairs_Å": {"Ca–Lu": 3.97}, "lowest_mixture_of_other_formulas": [{"formula": "Lu3IO8", "space_group": "Cmcm", "share_of_atoms": 0.444, "formation_energy_eV_per_atom": -2.582, "structure_is_by_analogy": true}, {"formula": "Ca5I2O12", "space_group": "P2_1/c", "share_of_atoms": 0.352, "formation_energy_eV_per_atom": -2.1, "structure_is_by_analogy": true}, {"formula": "Ca(IO3)2", "space_group": "P2_1/c", "share_of_atoms": 0.167, "formation_energy_eV_per_atom": -1.118, "structure_is_from": "the Materials Project"}, {"formula": "O2", "space_group": "C2/m", "share_of_atoms": 0.037, "formation_energy_eV_per_atom": -0.028, "structure_is_from": "the Materials Project"}], "energy_above_that_mixture_meV_per_atom": 10}, "structure": {"cell": {"a": 5.482, "c": 9.56}, "sites": [["Ca", "2b", 0, 0, 0], ["Lu", "2c", "1/3", "2/3", 0.25], ["I", "2d", "2/3", "1/3", 0.25], ["O", "12i", 0.045, 0.3872, 0.639]], "relaxed_in": "r²SCAN", "before_relaxation": {"source": "a guess, made by putting other elements into another crystal's structure, and relaxing or resizing it with learned potentials", "space_group": "P-31c", "cell": {"a": 5.468, "c": 9.62}, "sites": [["Ca", "2b", 0, 0, 0], ["Lu", "2c", "1/3", "2/3", 0.25], ["I", "2d", "2/3", "1/3", 0.25], ["O", "12i", 0.0423, 0.3853, 0.6388]]}}, "notes_on_the_results": {"notes": ["Through its 6 O, Ca shares corners with 6 Lu and 6 I. Through its 6 O, Lu shares edges with 3 I, and corners with 6 Ca. Through its 6 O, I shares edges with 3 Lu, and corners with 6 Ca.", "The formation energy is relative to fcc Ca, hcp Lu (ferromagnetic in r²SCAN, unlike the real metal; the moments lower that metal by about 25 meV per Lu atom), solid I₂ and O₂ molecules.", "The relaxed crystal is itself among the listed phases, one built by analogy with a form of CaScIO₆.", "No moments survive from a start with parallel spins.", "The band gap is indirect, from M to Γ. The least direct gap lies at Γ."]}, "run_times": {"relaxation_and_ground_state": ["The learned potential PET-MAD, first guess at the structure, which DFT may not use (18 atoms): 12 s on 4 vCPUs (AMD EPYC).", "Our DFT code, r²SCAN single point, 3 runs (18 atoms): from 12 s (32 k-points) to 24 s (196 k-points) on 4 vCPUs (Intel Xeon), summing to 53 s.", "Our DFT code, r²SCAN relaxation (18 atoms, 48 k-points, 5 steps): 17 s on 4 vCPUs (Intel Xeon).", "Our DFT code, r²SCAN single point with band energies (18 atoms, 48 k-points, bands at 52 k-points): 11 s on 16 vCPUs (Intel Xeon).", "Our DFT code, r²SCAN single point with band energies (18 atoms, 48 k-points, bands at 9 k-points): 15 s on 4 vCPUs (Intel Xeon).", "Our DFT code, r²SCAN+SOC single point with band energies (18 atoms, 32 k-points, bands at 10 k-points): 16 s on 16 vCPUs (Intel Xeon).", "Together these used 14 vCPU-minutes."]}}